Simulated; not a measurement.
{"formula": "LaAgPF", "space_group": "P4/nmm", "property": "elastic stiffness", "method": {"name": "r²SCAN, from the stresses under strains of about 1% with the atoms relaxed, at 0 K", "program": "dft", "known_error": "In our tests of r²SCAN on semiconductors and insulators without moments, the bulk modulus was typically 6% from the measured one (167 crystals), and the shear modulus 4%, mostly too high (57). The strained cells have tetrahedra with Blöchl's correction."}, "notes": ["The constants are the independent ones, in Voigt's notation, with x along a and y in the plane of a and b.", "The first three moduli are a polycrystal's, as Hill's means of Reuss's and Voigt's bounds, and they give the sound speeds and the Debye temperature. The hydrostatic bulk modulus is a single crystal's, in the limit of zero pressure. The minimum conductivity is Cahill's estimate of what vibrations alone would carry in the same solid fully disordered, at high temperature, and isn't the crystal's.", "An elastically stable crystal can still have unstable vibrations.", "The remaining notes are on the crystal's structure and ground state.", "r²SCAN puts Cu's and Ag's filled d levels too high, so such a compound's gap is typically 0.6 to 1.1 eV too narrow, and can close."], "structure": {"origin_choice": 2, "cell": {"a": 4.037, "c": 8.977}, "sites": [["La", "2c", 0.25, 0.25, 0.3208], ["Ag", "2a", 0.75, 0.25, 0], ["P", "2c", 0.25, 0.25, 0.8038], ["F", "2b", 0.75, 0.25, 0.5]], "relaxed_in": "r²SCAN", "starting_structure": "a calculated one from the Alexandria database"}, "values": {"bulk_modulus_GPa": 99.6, "shear_modulus_GPa": 51.3, "young_modulus_GPa": 131, "poisson_ratio": 0.28, "elastically_stable": true, "elastic_constants_GPa": {"C11": 186, "C12": 61.3, "C13": 70.5, "C33": 129, "C44": 54.4, "C66": 52.5}, "density_g_per_cm3": 6.74, "hydrostatic_bulk_modulus_GPa": 98.4, "bulk_modulus_bounds_GPa": [98.4, 101], "shear_modulus_bounds_GPa": [50.3, 52.2], "universal_anisotropy_index": 0.21, "bulk_over_shear_modulus": 1.94, "young_moduli_along_x_y_z_GPa": [144, 144, 88.9], "linear_compressibilities_along_x_y_z_per_TPa": [2.66, 2.66, 4.85], "longitudinal_sound_speed_km_per_s": 4.99, "transverse_sound_speed_km_per_s": 2.76, "mean_sound_speed_km_per_s": 3.07, "debye_temperature_K": 347, "minimum_lattice_thermal_conductivity_W_per_m_K": 0.84}, "ground_state": {"method": "r²SCAN", "program": "dft", "energy_above_hull_meV_per_atom": 8, "magnetic_order": "none"}, "run_times": {"this_property": ["r²SCAN relaxation in a fixed cell for the elastic constants, 4 runs (8 atoms, 2,312 k-points): from 20 s to 41 s (both of those: 3 steps) on 16 vCPUs (AMD EPYC), summing to 2.0 min."]}}